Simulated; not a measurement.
{"formula": "MgAgSb", "space_group": "F-43m", "property": "optical response and colour of a metal", "method": {"name": "r²SCAN+rVV10", "program": "dft", "known_error": "In our tests on 21 metals, its reflectance near 633 nm missed the measured one by 4 percentage points in the median, but by 19 to 28 in copper, TiN and AuAl₂, and in an earlier test by 38 in VN."}, "notes": ["The spectrum is that of independent particles, without local fields or spin–orbit coupling. The free electrons' damping isn't calculated, but taken as 0.1 eV. The transitions between bands are smeared by 0.1 eV, and their lifetimes, which would smooth peaks and dips, are left out.", "A reflectance is a flat surface's at normal incidence, and the colour is that of its mirror reflection in daylight. They and ε are means over polarisations. The film is free-standing and has that mean ε, and the sunlight is AM1.5G. The sphere is far smaller than the wavelength, and a value for a range is a mean over photon energy.", "r²SCAN+rVV10 puts the filled d bands of Ag too high, so any transitions from them begin too low, in a true metal by some tenths of an eV.", "The lowest plasmon is taken as the first energy at which ε₁ rises through zero with an ε₂ under 2, or under 5 if that zero is sharp. The strongest peak of energy loss can lie far higher."], "caution": "The crystal's structure or ground state is in some doubt; see the notes after the results.", "structure": {"cell": {"a": 6.484}, "sites": [["Mg", "4a", 0, 0, 0], ["Ag", "4c", 0.25, 0.25, 0.25], ["Sb", "4b", 0.5, 0.5, 0.5]], "relaxed_in": "r²SCAN+rVV10", "starting_structure": "a measured one from the Crystallography Open Database"}, "values": {"unscreened_plasma_energy_of_free_electrons_eV": 2.49, "lowest_plasmon_eV": 0.55, "interband_onset_eV": null, "width_of_clear_window_above_plasmon_eV": 0.03, "reflectance_percent": {"450 nm": 51, "550 nm": 43, "633 nm": 42, "650 nm": 42}, "permittivity_at_633_nm": {"ε1": 17, "ε2": 11}, "interband_ε2": {"0.5 eV": 0.38, "0.75 eV": 4.6, "1 eV": 6.2, "1.25 eV": 7.2, "1.5 eV": 8.3, "2 eV": 11, "3 eV": 36, "5 eV": 7.1}, "colour_CIELAB": {"L*": 72, "a*": 1, "b*": -8, "C*": 8}, "sunlight_absorbed_by_an_opaque_piece_percent": 58, "daylight_through_a_10_nm_film_percent": 28, "absorption_of_a_small_sphere_in_water_um2_per_um3": {"400 to 700 nm": 5.4, "700 to 1350 nm": 2.8}, "mean_interband_ε2_from_800_to_2500_nm": 5.7}, "ground_state": {"method": "r²SCAN+rVV10", "program": "dft", "energy_above_hull_meV_per_atom": 20, "magnetic_order": "none"}, "notes_on_the_results": {"notes": ["With the transitions between bands, the lowest plasmon lies at 0.55 eV, where the mean ε₁ rises through zero and ε₂, with the free electrons' part, is 4.2. With such a loss a zero counts only if its width is under a fifth of its energy, and this one's width is 0.09 eV, which depends on the assumed damping.", "Up to 8 eV, the mean ε₂ of the transitions between bands has a local peak of 42 at 3.1 eV. It is already over 1 at 0.3 eV, the lowest energy that is looked at, so no onset is given. But it falls under 1 higher up. Counting only energies below 5 eV, it stays there longest from 0.38 eV, and that stretch ends at 0.59 eV. It stays under 1 from the plasmon up to 0.59 eV, which is a clear window of 0.03 eV, less than the transitions are smeared by.", "Between 0.5 and 5 eV, a small sphere of it in water absorbs with its most prominent peak at 0.52 eV, where its cross-section for each volume is 12 μm² per μm³ and ε is −3.2 + 4.7i. By 5 eV that cross-section has risen further, to 65. The sphere's plasmon needs ε₁ near −3.5 and a small ε₂.", "The remaining notes are on the crystal's structure and ground state.", "Its volume ends 9% smaller than in the measured structure from which it began, which is beyond the usual error."]}, "run_times": {"this_property": ["r²SCAN+rVV10 single point with independent-particle optics (3 atoms, 1,024 k-points, 20 empty bands): 56 s on 4 vCPUs (AMD EPYC)."]}}